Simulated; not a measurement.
{"formula": "WO(P2O7)", "space_group": "C2/m", "property": "point defect", "of": {"defect": "Nb on W's site"}, "method": {"name": "HSE06 supercell at one k-point, with the atoms held where r²SCAN+rVV10 left them after a search in PBEsol, and corrected for its size", "program": "VASP 6.6.1, with our DFT code for the band gap and the permittivities, and pydefect 0.10.1 for the correction", "known_error": "Only two deep acceptors' levels were checked, which were 0.06 and 0.13 eV deeper than measured; it binds localised holes less deeply than our study in r²SCAN, by up to 2 eV in the widest gaps."}, "notes": ["Charges from +1 to −1 were calculated, in a supercell of 88 atoms whose images lie 9.5 Å apart. There, at one mean-value k-point, away from Γ, VASP relaxed ten defect structures with PBEsol, and then, with r²SCAN+rVV10, the best at each charge that the defect held. A relaxation stops, often at its first step in the second functional, once it is predicted to gain under 4 meV more in the first or 8 meV in the second, and that gain is counted. One that runs out of steps may have up to 50 meV left. The size correction (after Kumagai and Oba) uses a static permittivity of 4.6 to 14.0 by axis.", "Where Nb has a partly filled d or f shell, its levels are less sure, since its structures and spins come from semilocal functionals, and a hybrid too can misplace such a shell.", "This Nb has no valence electron left to give once the defect's charge is −1, so at +1 the further holes are on the host's atoms. Only the nearest neighbours are listed, so longer bonds may be left out.", "The remaining notes are on the crystal's structure and ground state.", "The gap in r²SCAN+rVV10 is typically 20 to 30% too narrow, by our tests."], "caution": "Some of these results are doubtful; see the notes after them.", "values": {"host_band_gap_eV": 3.59, "stable_charges": [1, 0, -1], "further_charges_may_be_stable": true, "transition_levels": [{"charges": "+1/0", "above_valence_band_eV": 0.66, "below_conduction_band_eV": 2.94}, {"charges": "0/-1", "above_valence_band_eV": 1.04, "below_conduction_band_eV": 2.56}]}, "structure": {"cell": {"a": 15.392, "b": 5.148, "c": 6.901, "beta": 102.55}, "sites": [["W", "4i", 0.0996, 0, 0.2943], ["P", "4i", 0.3365, 0, 0.9531], ["P", "4i", 0.3406, 0, 0.3866], ["O", "4i", 0.0126, 0, 0.7554], ["O", "4i", 0.2424, 0, 0.3611], ["O", "4i", 0.24, 0, 0.8814], ["O", "4i", 0.3733, 0, 0.1872], ["O", "8j", 0.112, 0.2648, 0.1089], ["O", "8j", 0.1142, 0.2621, 0.5012]], "relaxed_in": "r²SCAN+rVV10", "starting_structure": "a calculated one from the Materials Project"}, "ground_state": {"method": "r²SCAN+rVV10", "program": "our DFT code", "energy_above_hull_meV_per_atom": 0, "magnetic_order": "none"}, "notes_on_the_results": {"notes": ["VASP then ran HSE06 on three of the defect's structures and on the perfect cell, with the atoms held. Those are the states that were stable in r²SCAN or might become so, with any other spin that lay lowest in PBEsol but that neither of the two could hold, and the hybrid hasn't tested any other charge. The valence-band top is the perfect cell's highest level, moved by r²SCAN's step from its k-point to the true top, and the gap of 3.6 eV is HSE06's by our DFT code. These values leave out spin–orbit coupling, which hardly changes the ground state's gap.", "As the Fermi level rises through the gap, the defect's charge goes from +1 to 0, then −1. (+1/0) lies 0.66 eV above the valence-band top and 2.94 eV below the conduction-band bottom. (0/−1) lies 1.04 eV above the valence-band top and 2.56 eV below the conduction-band bottom.", "Counting from the valence-band top, the study from r²SCAN+rVV10's energies, in the same gap, has (0/−1) at 1.61 eV. That study's energy at a charge of 0 isn't plain r²SCAN's, whose self-interaction tends to spread a carrier. The trapped hole's energy is taken from its orbital, as calculated in the same structure without that carrier.", "At a charge of −1, it has 5 O at 1.73 to 2.04 Å, where W had 5 O at 1.69 to 1.94 Å. At a charge of 0, with one unpaired electron and 84% of the atoms' spin on two O, it has 5 O at 1.73 to 2.04 Å, where W had 5 O at 1.69 to 1.94 Å. At a charge of +1, it has 6 O at 1.93 to 2.10 Å, where W had 5 O at 1.69 to 1.94 Å, and lies 0.3 Å off the site, and one O atom has moved 1.6 Å off its site, and two O have formed a bond of 1.48 Å.", "At a charge of +1, HSE06 leaves a force of 0.9 eV/Å, net of any in the perfect cell, on an atom, so that state might gain up to some tenths of an eV by relaxing. With self-interaction taken out, the study in r²SCAN traps a hole 1.61 eV from the valence-band top, at a charge of 0. Methods can differ by half an eV or more on such a carrier, even on one structure.", "No starting structure put a second hole into the first one's distortion, so a state with two may lie lower than any here, which would deepen its level or add one.", "In the study in r²SCAN, the last hole at a charge of +1 is bound hardly more deeply, if at all, than one that traps itself in the perfect crystal, which gains 1.05 eV with its self-interaction avoided. So it may belong or pass to the host, and that charge may not be stable. In such a compound of W, HSE06's gap may be too wide as well as too narrow, and the levels' depths err with it."]}, "run_times": {"this_property": ["Our DFT code, r²SCAN single point (22 atoms, 48 k-points): 15 s on 4 vCPUs (AMD EPYC).", "Our DFT code, r²SCAN single point (22 atoms, 144 k-points): 9 s on 16 vCPUs (AMD EPYC).", "Our DFT code, r²SCAN single point with band energies, 2 runs (22 atoms, 48 k-points): 7 s (bands at 38 k-points) and 10 s (bands at 78 k-points) on 16 vCPUs (AMD EPYC).", "Our DFT code, HSE06 single point with band energies (22 atoms, 48 k-points, bands at 2 k-points): 2.2 min on 16 vCPUs (AMD EPYC).", "Our DFT code, r²SCAN single point with band energies (22 atoms, 100 k-points, bands at 4 k-points): 8 s on 16 vCPUs (AMD EPYC).", "Our DFT code, r²SCAN DFPT Γ-point phonons, permittivity and Born charges with their ground state (22 atoms, 72 k-points, further k-points of its own for the field's response): 71 s on 16 vCPUs (AMD EPYC).", "pydefect, finite-size charge corrections, 18 runs: 3 to 6 s each on 4 vCPUs (AMD EPYC), summing to 64 s.", "Its runs, timed or not, include those on the perfect crystal, and the semilocal search for the defect's structures."]}}